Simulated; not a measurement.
{"formula": "BaB2O4", "space_group": "Pbcn", "property": "band gap", "method": {"name": "HSE06, without phonons or spin–orbit coupling, but for the values that name the coupling", "program": "dft"}, "notes": ["Coordinates of k are in the reciprocal axes of the conventional cell."], "values": {"band_gap_eV": 6.46, "gap_type": "indirect", "valence_top_at": "zone-boundary point k = (0, 0.5, 0)", "conduction_bottom_at": "Γ", "least_direct_gap_eV": 6.51, "least_direct_gap_at": "Γ", "band_gap_with_spin_orbit_eV": 6.46}, "measured": ["Measured on BaB2O4 (R3c): band gap 6.2 eV (direct).", "Measured on Ba3(B3O6)2 (β, R3c): band gap 6.24 eV (single crystal, 298 K, indirect, optical absorption edge)."], "structure": {"cell": {"a": 12.502, "b": 4.415, "c": 7.155}, "sites": [["Ba", "4c", 0, 0.24, 0.25], ["B", "8d", 0.1964, 0.3296, 0.6181], ["O", "8d", 0.0962, 0.2404, 0.5898], ["O", "8d", 0.2143, 0.3559, 0.1369]], "relaxed_in": "r²SCAN", "starting_structure": "a guess, made by putting other elements into another crystal's structure, and relaxing or resizing it with learned potentials"}, "ground_state": {"method": "r²SCAN", "program": "dft", "energy_above_hull_meV_per_atom": 18, "band_gap_eV": 5.26, "magnetic_order": "none"}, "notes_on_the_results": {"notes": ["Spin–orbit coupling doesn't change the gap in r²SCAN on this structure, and so is taken not to change HSE06's.", "The remaining notes are on the crystal's structure and ground state.", "The crystal lies 18 meV per atom above another structure of this formula, one from our own calculations in space group P2_1/c.", "Another structure of this formula, a measured one (COD 2015570) in space group R3c, lies 9 meV per atom below the crystal."], "on_the_method": {"known_error": "In our tests on 19 crystals other than halides to which it gave over 6 eV, HSE06 missed the measured gap, mostly an edge of absorption, by 0.65 eV on average, and was usually too narrow."}}, "run_times": {"this_property": ["HSE06 single point with band energies (28 atoms, 18 k-points, bands at 7 k-points): 22 s on 16 vCPUs (AMD EPYC).", "r²SCAN+SOC single point with band energies (28 atoms, 30 k-points, with a search for the band edges over many further k-points): 23 s on 16 vCPUs (AMD EPYC).", "Together these used 12 vCPU-minutes.", "Of these, the runs added for a study of the band edges with spin–orbit coupling (methods run: r²SCAN+SOC) used 6.1 vCPU-minutes.", "A calculation may also rest on runs that weren't added for it."]}}